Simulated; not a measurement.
{"formula": "AgInSe2", "space_group": "I-42d", "property": "each d shell's own U and V, and the gap and moments with them", "method": {"name": "linear response for U and V, starting from the crystal as relaxed in r²SCAN+rVV10", "program": "dft", "settings": {"element": "Ag"}, "run_in": "PBEsol+U+V", "as_run": ["Linear response in the DFT code, in PBEsol, gives this crystal no U. Ag has a full d shell, with every orbital at least 98% filled, and a full shell barely responds to a shift of its levels, so that a U from it would mean nothing."], "in_general": "U, the repulsion within a d shell, and V, that with the ligands' p shells, come from their occupations' response to shifted levels, self-consistently in PBEsol, on the ground state's structure and magnetic order. A U belongs to its functional and orbitals, here the 2+ ions'. Gaps missed measured ones by 0.7 eV on average. A 3d oxide's valence top can be falsely O p, as in LiCoO₂. The DFT code calculates the states, their responses and each U and V. Our own scripts take means, gaps and orbitals' shares from its outputs, and the middle of any V that it gives only as a range."}, "structure": {"cell": {"a": 6.124, "c": 11.774}, "sites": [["Ag", "4a", 0, 0, 0], ["In", "4b", 0, 0, 0.5], ["Se", "8d", 0.2556, 0.25, 0.125]], "relaxed_in": "r²SCAN+rVV10", "starting_structure": "a measured one from the Crystallography Open Database"}, "values": {"mean_U_by_linear_response_in_eV": null, "mean_V_to_the_ligands_by_linear_response_in_eV": null, "band_gap_by_PBEsol+U+V_in_eV": null, "largest_moment_of_an_atom_by_PBEsol+U+V_in_μB": null, "d_share_of_the_valence-band_top_by_PBEsol+U+V_in_%": null}, "notes_on_the_results": {"notes": ["Linear response in the DFT code, in PBEsol, gives this crystal no U. Ag has a full d shell, with every orbital at least 98% filled, and a full shell barely responds to a shift of its levels, so that a U from it would mean nothing."]}, "run_times": {"this_calculation": ["PBEsol+U+V ground state (8 atoms, 2×2×2 k-mesh): 5 s on 16 vCPUs (Intel Xeon)."]}}